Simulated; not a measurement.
{"formula": "Cs2TlYBr6", "space_group": "P2_1/c", "property": "spin–orbit splittings at the band edges", "method": {"name": "r²SCAN with spin–orbit coupling", "program": "dft", "known_error": "In our tests on 11 semiconductors with no atom heavier than tellurium, r²SCAN's split-off energies were typically 5% under the measured ones (in Carrier and Wei, arXiv:cond-mat/0403409), while its gaps are usually too narrow, and its spin splittings have had only one test against measurement (Sakano et al., arXiv:1205.3005)."}, "notes": ["The bands, and so the gap, were made self-consistent with spin–orbit coupling, with no atom moved.", "The crystal has an inversion, which with time reversal keeps every level twofold, so no band's spins are split.", "Coordinates of k are in the reciprocal axes of the conventional cell.", "The remaining notes are on the crystal's structure and ground state.", "The gap of a halide in r²SCAN+rVV10 is typically 25 to 35% too narrow, by our tests.", "With spin–orbit coupling a gap in r²SCAN+rVV10 is usually too narrow, so it needn't be nearer the real one than the gap without."], "structure": {"cell": {"a": 7.804, "b": 8.564, "c": 13.978, "beta": 122.96}, "sites": [["Cs", "4e", 0.2208, 0.0769, 0.7533], ["Tl", "2a", 0, 0, 0], ["Y", "2d", 0.5, 0, 0.5], ["Br", "4e", 0.1647, 0.17, 0.4648], ["Br", "4e", 0.2945, 0.7174, 0.4635], ["Br", "4e", 0.3426, 0.0121, 0.2672]], "relaxed_in": "r²SCAN+rVV10", "starting_structure": "a calculated one from the Alexandria database"}, "values": {"r²SCAN_gap_without_the_coupling_eV": 4.04, "r²SCAN_gap_with_the_coupling_eV": 3.73, "valence_top_at": "zone-boundary point k = (0, 0.5, 0.5)", "conduction_bottom_at": "zone-boundary point k = (0.5, 0, 0)", "valence_spin_splitting_meV": 0, "valence_spin_splitting_coefficient_α_eV_Å": 0, "conduction_spin_splitting_meV": 0, "conduction_spin_splitting_coefficient_α_eV_Å": 0}, "ground_state": {"method": "r²SCAN+rVV10", "program": "dft", "energy_above_hull_meV_per_atom": 22, "magnetic_order": "none"}, "notes_on_the_results": {"notes": ["Without the coupling, the conduction edge at the zone-boundary point k = (0.5, 0, 0) has three levels within 91 meV. With it, the second pair of levels there lies 80 meV higher than the first, and the third 402 meV higher. The closest fit to one threefold level has a split-off energy of 356 meV, with the reverse of the coupling's sign in p orbitals. That doesn't count as a value, since without the coupling another level lies only 136 meV beyond them, and may be among those pairs.", "Without the coupling, the valence edge isn't a threefold level that lies clear of the other bands, so it gets no split-off energy."]}, "run_times": {"this_property": ["r²SCAN single point (20 atoms, 12 k-points): 23 s on 4 vCPUs (Intel Xeon).", "r²SCAN single point (20 atoms, 60 k-points): 15 s on 16 vCPUs (Intel Xeon).", "r²SCAN single point with band energies, 2 runs (20 atoms, 12 k-points): 16 s (bands at 31 k-points) and 34 s (bands at 57 k-points) on 16 vCPUs (Intel Xeon).", "r²SCAN+SOC single point with band energies (20 atoms, 12 k-points, with a search for the band edges over many further k-points): 39 s on 16 vCPUs (Intel Xeon).", "Together these used 29 vCPU-minutes."]}}